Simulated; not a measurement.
{"formula": "MgIr2Al", "space_group": "Fm-3m", "property": "optical response and colour of a metal", "method": {"name": "r²SCAN", "program": "dft", "known_error": "In our tests on 21 metals, its reflectance near 633 nm missed the measured one by 4 percentage points in the median, but by 19 to 28 in copper, TiN and AuAl₂, and in an earlier test by 38 in VN."}, "notes": ["The spectrum is that of independent particles, without local fields or spin–orbit coupling. The free electrons' damping isn't calculated, but taken as 0.1 eV. The transitions between bands are smeared by 0.1 eV, and their lifetimes, which would smooth peaks and dips, are left out.", "A reflectance is a flat surface's at normal incidence, and the colour is that of its mirror reflection in daylight. They and ε are means over polarisations. The film is free-standing and has that mean ε, and the sunlight is AM1.5G. The sphere is far smaller than the wavelength, and a value for a range is a mean over photon energy. The dip is the lowest clear local minimum from 390 to 750 nm, and its place is only rough.", "The lowest plasmon is taken as the first energy at which ε₁ rises through zero with an ε₂ under 2, or under 5 if that zero is sharp. The strongest peak of energy loss can lie far higher. Over 8 eV ε₁ often grazes zero, so the plasmon can be many eV wide, and another zero could have counted. Its energy hasn't been tested against measurement."], "structure": {"cell": {"a": 6.058}, "sites": [["Mg", "4a", 0, 0, 0], ["Ir", "8c", 0.25, 0.25, 0.25], ["Al", "4b", 0.5, 0.5, 0.5]], "relaxed_in": "r²SCAN", "starting_structure": "a calculated one from the Open Quantum Materials Database"}, "values": {"unscreened_plasma_energy_of_free_electrons_eV": 7.33, "lowest_plasmon_eV": 19.79, "interband_onset_eV": null, "reflectance_percent": {"450 nm": 46, "550 nm": 46, "633 nm": 39, "650 nm": 38}, "permittivity_at_633_nm": {"ε1": 2.8, "ε2": 11}, "dip_in_reflectance": {"wavelength_nm": 670, "reflectance_percent": 36}, "interband_ε2": {"0.5 eV": 20, "0.75 eV": 5.8, "1 eV": 2.7, "1.25 eV": 2.3, "1.5 eV": 3.4, "2 eV": 11, "3 eV": 13, "5 eV": 6.8}, "colour_CIELAB": {"L*": 73, "a*": -3, "b*": -2, "C*": 4}, "sunlight_absorbed_by_an_opaque_piece_percent": 36, "daylight_through_a_10_nm_film_percent": 33, "absorption_of_a_small_sphere_in_water_um2_per_um3": {"400 to 700 nm": 19, "700 to 1350 nm": 9.9}, "mean_interband_ε2_from_800_to_2500_nm": 5.1}, "ground_state": {"method": "r²SCAN", "program": "dft", "energy_above_hull_meV_per_atom": 6, "magnetic_order": "none"}, "notes_on_the_results": {"notes": ["The mean ε₁ first rises through zero at 1.79 eV, but with an ε₂ of 7.2 that is too damped to count as a plasmon. The lowest zero that is sharp, or has little loss, is the plasmon at 19.79 eV.", "Up to 8 eV, the mean ε₂ of the transitions between bands has local peaks of 13 at 2.3 eV, 8.9 at 4.0 eV and 8.7 at 6.2 eV. It is already over 1 at 0.3 eV, the lowest energy that is looked at, so no onset is given. A clear window, in which it stays under 1 just above the plasmon, is looked for only where the plasmon lies under 5 eV.", "Between 0.5 and 5 eV, a small sphere of it in water absorbs with its most prominent peak at 3.24 eV, where its cross-section for each volume is 47 μm² per μm³ and ε is −1.7 + 6.9i. By 5 eV that cross-section has risen further, to 62. The sphere's plasmon needs ε₁ near −3.5 and a small ε₂.", "The remaining notes are on the crystal's structure and ground state.", "Spin–orbit coupling takes the ground state's density of states at the Fermi level from 0.23 to 0.28 per eV per atom."]}, "run_times": {"this_property": ["r²SCAN single point with independent-particle optics (4 atoms, 10×10×10 k-mesh, 52 bands, k·p interpolation between the k-points): 15 s on 4 vCPUs (AMD EPYC)."]}}